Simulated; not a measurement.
{"formula": "Rb2PtI4Br2", "space_group": "I4/mmm", "property": "refractive index and optical absorption", "method": {"name": "r²SCAN+rVV10 by independent particles, moved to HSE06's gap, without excitons, local fields, phonons or spin–orbit coupling", "program": "dft", "known_error": "In our tests on 54 crystals with direct gaps over 1.2 eV, it missed the refractive index measured below the gap by 3% on average, while Abbe numbers were about a quarter too high, and absorption near the edge was often only half the measured."}, "notes": ["The onsets share the error of HSE06's gap. In our tests on nine compounds of Pd, Pt or Ir without moments, none an oxide, fluoride or chloride, HSE06 missed the measured gap by 0.3 eV on average, either way.", "Coordinates of k are in the reciprocal axes of the conventional cell."], "caution": "Some of these results are doubtful; see the notes after them.", "values": {"refractive_index_at_long_wavelengths": 2.32, "electronic_permittivity": 5.4, "refractive_index_at_589_nm": 2.92, "refractive_index_at_589_nm_by_polarisation": {"across c": 3.09, "along c": 2.56}, "birefringence_at_long_wavelengths": 0.236, "birefringence_at_589_nm": 0.532, "abbe_number": null, "onset_of_direct_absorption_at_1_per_μm_eV": 1.84, "onset_above_band_gap_eV": 0.81, "onset_of_direct_absorption_at_10_per_μm_eV": 2.27, "direct_absorption_at_589_nm_per_μm": 4.6, "efficiency_of_an_ideal_solar_cell_0.5_μm_thick_by_direct_absorption_percent": 12.3}, "structure": {"cell": {"a": 7.81, "c": 10.7}, "sites": [["Rb", "4d", 0, 0.5, 0.25], ["Pt", "2a", 0, 0, 0], ["I", "8h", 0.2428, 0.2428, 0], ["Br", "4e", 0, 0, 0.2332]], "relaxed_in": "r²SCAN+rVV10", "starting_structure": "a calculated one from the Alexandria database"}, "ground_state": {"method": "r²SCAN+rVV10", "program": "dft", "energy_above_hull_meV_per_atom": 8, "magnetic_order": "none"}, "notes_on_the_results": {"notes": ["Every transition is moved up by 0.63 eV, which makes the least direct gap 1.15 eV, as in HSE06. The band gap in HSE06 is 1.03 eV, and without phonons nothing is absorbed between the two.", "The transition across r²SCAN+rVV10's least direct gap, at the zone-boundary point k = (0, 0, 1), is forbidden or nearly so: its Kane energy 2|p|²/m is under 0.01 eV. The first transition at that point whose mean Kane energy is 1 eV or more lies 0.68 eV higher.", "Direct absorption that is under 1 per μm, but can still matter in a thick piece, begins at the least direct gap of 1.15 eV.", "Some polarisation reaches 1 per μm at 1.83 eV, and at 2.11 eV all of them do, a spread of 0.29 eV. By axis, it is first reached at 1.83 eV across c and 2.11 eV along c.", "Up to 8 eV, the mean ε₂, smoothed by 0.1 eV, has peaks of 6.6 at 2.6 eV and 3.9 at 4.9 eV.", "Light of 589 nm lies above the direct gap, so the index there is the real part of a complex one, which we haven't tested and which can change fast with the wavelength. The mean index rises by 0.1328 from 656 to 486 nm, for an Abbe number of 14.5, which doesn't count, since the crystal absorbs at or near those wavelengths.", "Sunlight (AM1.5G) offers 46.6 mA/cm² above the band gap of 1.03 eV, of which a film 500 nm thick on a mirror, with no reflection at its front, absorbs 18.6 by direct transitions. With only the radiative loss of a perfect absorber with that gap, a film's efficiency would be 12.3%. That is as uncertain as the absorption near the edge.", "The shift exceeds the gap that it corrects, so the strength of the absorption near the edge is uncertain. If p, d or f levels of Pt and I form a band edge, spin–orbit coupling mixes them, which can brighten a weak or forbidden transition, though not one that parity forbids, and can shrink the spread between polarisations.", "Spin–orbit coupling, which is left out, narrows the band gap by 0.06 eV, but hardly changes the least direct one.", "The remaining notes are on the crystal's structure and ground state.", "In r²SCAN+rVV10, a gap as narrow as this crystal's is often half the real one, or less."]}, "run_times": {"this_property": ["HSE06 single point with band energies (9 atoms, 75 k-points, bands at 3 k-points): 20 s on 16 vCPUs (AMD EPYC).", "r²SCAN+rVV10 single point with independent-particle optics (9 atoms, 5×5×5 k-mesh, 120 bands, k·p interpolation between the k-points): 59 s on 4 vCPUs (AMD EPYC).", "r²SCAN+rVV10 single point with independent-particle optics (9 atoms, 5×5×5 k-mesh, 1 k-point for the optics, 21 empty bands): 24 s on 4 vCPUs (AMD EPYC).", "Together these used 11 vCPU-minutes."]}}